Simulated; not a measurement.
{"formula": "Bi2Ge2S5", "space_group": "P-3m1", "property": "one free layer's structure and bands, and the energy to peel it off the crystal", "method": {"name": "r²SCAN+rVV10, with HSE06 for the gap that is marked so", "program": "dft", "known_error": "In our tests its exfoliation energies lay within the wide scatter of measurements for three crystals and 35% under the one measurement for a fourth, the gaps of 11 monolayers were on average a fifth narrower than tunnelling spectra give on a substrate (which itself narrows them), and the ionisation energies of three dichalcogenides were within 0.15 eV of the usual values on a substrate, so that with the narrow gaps their affinities came out 0.4 to 0.6 eV too large, while wide-gap BN's ionisation energy was 1.5 eV too small. Those tests were all without HSE06."}, "notes": ["Here k is in the reciprocal vectors of the layer's cell.", "The layer's other figures leave out spin–orbit coupling.", "The shortest contact between the crystal's layers is S–S.", "The layer was relaxed with about 14 Å of vacuum between its images, keeping its symmetry, and wasn't tested for distortions or unstable vibrations. Its cell is converged to about 0.3% by its stress, with any steps made between relaxations in fixed cells.", "The space group and the ground state are the bulk crystal's, as are the sizes of the errors in the later notes, though their warnings about the method hold for the layer too.", "The remaining notes are on the crystal's structure and ground state.", "The ground state's two gaps alone don't show whether spin–orbit coupling has inverted the bands.", "Without spin–orbit coupling, the gap in r²SCAN+rVV10 of a compound of Pb, Bi or Po can be far wider than the real one, as it is in PbTe and Bi₂Te₃.", "With spin–orbit coupling a gap in r²SCAN+rVV10 is usually too narrow, unless the bands are inverted, so it needn't be nearer the real one than the gap without."], "caution": "Some of these results are doubtful; see the notes after them.", "structure": {"free_layer": {"layer_group_in_its_standard_setting": "p-3m1", "cell": {"a": 3.925, "b": 3.925, "gamma": 120.0}, "columns": ["element", "x", "y", "height_Å"], "atoms": [["Bi", 0.0, 0.0, -4.942], ["Bi", 0.0, 0.0, 4.942], ["Ge", 0.3333, 0.6667, -1.521], ["Ge", 0.6667, 0.3333, 1.521], ["S", 0.3333, 0.6667, -6.421], ["S", 0.6667, 0.3333, -3.017], ["S", 0.0, 0.0, 0.0], ["S", 0.3333, 0.6667, 3.017], ["S", 0.6667, 0.3333, 6.421]], "relaxed_in": "r²SCAN+rVV10"}, "bulk_crystal": {"cell": {"a": 3.925, "c": 15.658}, "sites": [["Bi", "2c", 0, 0, 0.3153], ["Ge", "2d", "1/3", "2/3", 0.0971], ["S", "1a", 0, 0, 0], ["S", "2d", "1/3", "2/3", 0.4099], ["S", "2d", "1/3", "2/3", 0.8075]], "relaxed_in": "r²SCAN+rVV10", "starting_structure": "a calculated one, made by putting other elements into a structure from the Materials Project or the Crystallography Open Database and relaxing it with the learned potential PET-OMat"}}, "values": {"exfoliation_energy_meV_per_Å2": 17.5, "exfoliation_energy_meV_per_atom": 26, "layer_band_gap_eV": 0.86, "layer_gap_is_direct": null, "layer_least_direct_gap_eV": 0.94, "layer_least_direct_gap_at": "Γ", "layer_band_gap_hse06_eV": 1.14, "layer_band_gap_with_spin_orbit_eV": 0.56, "layer_ionisation_energy_eV": 5.92, "layer_electron_affinity_eV": 5.06, "layer_magnetic_order": "none", "layer_thickness_between_outermost_nuclei_Å": 12.84, "layer_strain_when_freed_percent": 0.0, "layer_spacing_in_the_crystal_Å": 15.66, "shortest_contact_between_layers_Å": 3.62}, "ground_state": {"method": "r²SCAN+rVV10", "program": "dft", "energy_above_hull_meV_per_atom": 85, "magnetic_order": "none"}, "notes_on_the_results": {"notes": ["The layer's gap comes out indirect, with its valence top at a point near k = (0.36, 0.02) and its conduction bottom at Γ, but by under 0.1 eV, too little for the method to settle.", "In HSE06, by the DFT code, at the same positions and without spin–orbit coupling, the layer's gap is 1.14 eV, direct or nearly so. The crystal's gap in HSE06 is 0.98 eV.", "In the DFT code's r²SCAN+rVV10, the layer's gap is 0.56 eV with spin–orbit coupling and 0.86 eV without. The gaps alone don't show whether it has inverted the bands."]}, "run_times": {"this_property": ["r²SCAN+rVV10 single point, 7 runs (9 atoms): from 11 s (192 k-points) to 27 s (49 k-points, cell with vacuum) on 4 vCPUs, summing to 2.1 min.", "r²SCAN+rVV10 single point (9 atoms, 192 k-points): 6 s on 16 vCPUs (AMD EPYC).", "r²SCAN+rVV10 relaxation in a fixed cell, 2 runs (9 atoms, 64 k-points, cell with vacuum, 3 steps): 18 to 22 s each on 16 vCPUs.", "r²SCAN+rVV10 single point with band energies, 2 runs (9 atoms, 64 k-points, bands at 53 k-points, cell with vacuum): 6 to 9 s each on 16 vCPUs.", "r²SCAN+rVV10 single point with band energies, 2 runs (9 atoms, 64 k-points, bands at 34 k-points, cell with vacuum): 27 to 74 s each on 4 vCPUs (Intel Xeon).", "HSE06 single point with band energies, 2 runs (9 atoms): 34 s (98 k-points, bands at 3 k-points) and 58 s (49 k-points, bands at 2 k-points, cell with vacuum) on 16 vCPUs.", "r²SCAN+rVV10+SOC single point with band energies, 2 runs (9 atoms, 49 k-points, cell with vacuum): 36 s (bands at 12 k-points) and 65 s (with a search for the band edges) on 16 vCPUs.", "Together these used 83 vCPU-minutes."]}}